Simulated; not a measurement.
{"formula": "Rb3LiNp2Se6", "space_group": "C2/m", "property": "Bader charges", "method": {"name": "r²SCAN+rVV10, with Bader's analysis of the density", "program": "our DFT code", "known_error": "In our tests on over 100 crystals, our DFT code's and VASP's mean charges of an element differed by 0.01 e in the median, and by about 0.3 e at most, in perchlorates, where our DFT code's match a calculation with all the electrons."}, "notes": ["A Bader charge is not an oxidation state: in a salt it's usually smaller, and in an alloy it also counts how the atoms share the space.", "Our own script averages the atoms' charges, and gives any maximum of the density on a bond between two like atoms of a non-metal or metalloid to those atoms.", "The values leave out spin–orbit coupling.", "The remaining notes are on the crystal's structure and ground state.", "A partly filled 5f shell has several states in r²SCAN, and a calculation can end in one that is up to 0.1 eV per atom above the lowest, with another gap and another ranking of the magnetic orders.", "The ground state's moments on neptunium are the spins alone, without the orbital moments that spin–orbit coupling brings. The real moments on neptunium, and their order, may be quite different, or they may vanish.", "r²SCAN puts the filled 5f levels of neptunium too high and the empty ones too low, so the real gap may be much wider than r²SCAN's.", "With spin–orbit coupling a gap in r²SCAN+rVV10 is usually too narrow, so it needn't be nearer the real one than the gap without.", "r²SCAN+rVV10 can choose the wrong magnetic order, or give one to a crystal that really has none."], "caution": "The crystal's structure or ground state is in some doubt; see the notes after the results.", "values": {"mean_charges_e": {"Rb": 0.79, "Li": 0.92, "Np": 1.93, "Se": -1.19}, "mean_basin_volumes_Å3": {"Rb": 28.3, "Li": 4.5, "Np": 20.5, "Se": 38.7}}, "structure": {"cell": {"a": 7.307, "b": 12.669, "c": 8.2, "beta": 107.08}, "sites": [["Rb", "2a", 0, 0, 0], ["Rb", "4g", 0, 0.3413, 0], ["Li", "2d", 0, 0.5, 0.5], ["Np", "4h", 0, 0.1673, 0.5], ["Se", "4i", 0.2197, 0, 0.6917], ["Se", "8j", 0.2391, 0.3264, 0.6972]], "relaxed_in": "r²SCAN+rVV10", "starting_structure": "a calculated one from the Alexandria database"}, "ground_state": {"method": "r²SCAN+rVV10", "program": "our DFT code", "energy_above_hull_meV_per_atom": 11, "magnetic_order": "antiferromagnetic"}, "notes_on_the_results": {"notes": ["The remaining notes are on the crystal's structure and ground state.", "The ground state's band edges weren't searched for again with spin–orbit coupling, so its gap with that may be too wide."]}, "run_times": {"this_property": ["Our DFT code, r²SCAN+rVV10 single point with Bader charges (24 atoms, 72 k-points, spin-polarised): 10 min on 16 vCPUs (AMD EPYC)."]}}